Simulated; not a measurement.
{"formula": "Sr8N4F3", "space_group": "C2/m", "property": "band gap", "method": {"name": "HSE06, without phonons or spin–orbit coupling", "program": "dft", "known_error": "We have no test on such magnets, and in our tests on 44 magnetic insulators of 3d metals HSE06 missed the measured gap by 0.7 eV on average."}, "notes": ["Whether the gap is direct is judged in the zone of the magnetic cell, which is twice as large as the crystal's primitive cell and folds its bands.", "The remaining notes are on the crystal's structure and ground state.", "r²SCAN can choose the wrong magnetic order, or give one to a crystal that really has none."], "values": {"band_gap_eV": 1.01, "gap_type": "indirect", "least_direct_gap_eV": 1.13}, "structure": {"cell": {"a": 10.597, "b": 10.842, "c": 7.515, "beta": 134.79}, "sites": [["Sr", "4g", 0, 0.236, 0], ["Sr", "4h", 0, 0.2381, 0.5], ["Sr", "4i", 0.2221, 0, 0.4681], ["Sr", "4i", 0.2397, 0, 0.9905], ["N", "2a", 0, 0, 0], ["N", "2c", 0, 0, 0.5], ["N", "4e", 0.25, 0.25, 0], ["F", "2d", 0, 0.5, 0.5], ["F", "4f", 0.25, 0.25, 0.5]], "relaxed_in": "r²SCAN", "starting_structure": "a calculated one from the Alexandria database"}, "ground_state": {"method": "r²SCAN", "program": "dft", "energy_above_hull_meV_per_atom": 83, "band_gap_eV": 0.63, "magnetic_order": "antiferromagnetic"}, "notes_on_the_results": {"notes": ["The remaining notes are on the crystal's structure and ground state.", "Each spin is spread over several atoms or lies between them. The spin density's absolute value adds up to 0.93 μB per formula unit, and the moments within atomic spheres, without their signs, to 0.13. The state that counts as parallel spins has a net moment of 1.00 μB per formula unit."]}, "run_times": {"this_property": ["HSE06 single point with band energies (30 atoms, 18 k-points, bands at 7 k-points, spin-polarised): 3.9 min on 32 vCPUs (Intel Xeon)."]}}